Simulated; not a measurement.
{"formula": "PdAuF5", "space_group": "P-1", "property": "surface energy and band edges", "of": {"face": "(0 1 -1)", "termination": "F, with F at 1.20 Å and PdAuF at 1.62 Å beneath it as cut"}, "method": {"name": "r²SCAN on a slab, with HSE06 for the band edges that are marked so", "program": "dft", "known_error": "Magnets with a gap are untested, and on ten faces of other crystals ionisation energies were on average 0.8 eV too low in r²SCAN and 0.4 eV off in HSE06, and up to 1.7 and 1.1 too low."}, "notes": ["The slab was started in the crystal's magnetic order, and no other was tried at the face.", "The moments are sizes, for each element's outermost atoms, however deep those lie. Each is within a sphere whose radius is about 0.4 of its atom's shortest bond, so a change in that bond at the face changes the value by that alone.", "The cut breaks 7.1 Pd–F (2.16 Å) bonds per nm², for the two new faces together.", "The slab's atoms weren't shaken in DFT, so any distortion that orders the orbitals at the face may have been missed. In our tests with a U on six faces whose ions have a choice of orbitals, shaking lowered two surface energies, by 12 and 23%.", "The slab is bare and stoichiometric. A learned potential (PET-OMat) chose its cut and starting positions, from which r²SCAN relaxed it, with its middle held. A reconstruction may have been missed.", "The values leave out spin–orbit coupling.", "The remaining notes are on the crystal's structure and ground state.", "r²SCAN can choose the wrong magnetic order, or give one to a crystal that really has none."], "caution": "The crystal's structure or ground state is in some doubt; see the notes after the results.", "structure": {"cell": {"a": 4.147, "b": 5.016, "c": 5.571, "alpha": 91.38, "beta": 101.3, "gamma": 110.84}, "sites": [["Pd", "1a", 0, 0, 0], ["Au", "1g", 0, 0.5, 0.5], ["F", "1d", 0.5, 0, 0], ["F", "2i", 0.1455, 0.3907, 0.8242], ["F", "2i", 0.2005, 0.249, 0.3603]], "relaxed_in": "r²SCAN", "starting_structure": "a calculated one, made by putting other elements into a structure from the Materials Project or the Crystallography Open Database and relaxing it with the learned potential PET-OMat", "slab": {"atoms": 70, "thickness_A": 18.7, "surface_cell": {"a": 7.41, "b": 8.29, "gamma": 112.8}}}, "values": {"surface_energy_J_per_m2": 0.37, "ionisation_energy_eV": 7.43, "electron_affinity_eV": 6.88, "ionisation_energy_hse06_eV": 8.25, "electron_affinity_hse06_eV": 6.36, "gap_at_face_eV": 0.56, "tensile_surface_stress_averaged_over_directions_N_per_m": 0.5, "outer_atoms_move_out_from_slab_middle_A": {"F": -0.02}, "moment_within_spheres_of_topmost_atoms_μB": {"Pd": 1.26}, "their_moment_within_spheres_in_the_crystal_μB": {"Pd": 1.25}}, "ground_state": {"method": "r²SCAN", "program": "dft", "energy_above_hull_meV_per_atom": 27, "magnetic_order": "antiferromagnetic"}, "notes_on_the_results": {"notes": ["The remaining notes are on the crystal's structure and ground state.", "Without a U, the gap in r²SCAN of a compound with moments on an open d shell can be several times too narrow."]}, "run_times": {"this_property": ["The learned potential PET-OMat, first guess at the structure, which DFT may not use (14 atoms): 8 s on 4 vCPUs (AMD EPYC).", "The learned potential PET-OMat, screening and relaxations of candidate slabs, 4 runs: from 1.8 min (at most 96 atoms, 1 face) to 13 min (at most 96 atoms, 14 faces) on 16 vCPUs (AMD EPYC), summing to 21 min.", "r²SCAN single point, 19 runs (spin-polarised): from 12 s (14 atoms, 160 k-points) to 8.8 min (84 atoms, 60 k-points, cell with vacuum) on 16 vCPUs (AMD EPYC), summing to 45 min.", "r²SCAN relaxation in a fixed cell, 10 runs (spin-polarised, cell with vacuum): from 40 s (42 atoms, 9 k-points, 7 steps) to 7.9 min (84 atoms, 28 k-points, 5 steps) on 16 vCPUs (AMD EPYC), summing to 31 min.", "HSE06 single point with band energies (14 atoms, 36 k-points, bands at 5 k-points, spin-polarised): 29 s on 16 vCPUs (AMD EPYC).", "r²SCAN single point with band energies (14 atoms, 36 k-points, bands at 1 k-point, spin-polarised): 13 s on 4 vCPUs (AMD EPYC).", "r²SCAN single point with band energies, 4 runs (spin-polarised): from 7 s (14 atoms, 96 k-points, bands at 1 k-point) to 12 min (84 atoms, 60 k-points, bands at 22 k-points, cell with vacuum) on 16 vCPUs (AMD EPYC), summing to 18 min.", "HSE06 single point, 4 runs (spin-polarised, cell with vacuum): from 2.6 min (28 atoms, 16 k-points) to 9.6 min (56 atoms, 8 k-points) on 16 vCPUs (AMD EPYC), summing to 18 min.", "Together these used 36 vCPU-hours.", "These runs were for 4 cuts of its faces together."]}}